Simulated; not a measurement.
{"formula": "NiSi", "space_group": "Pnma", "property": "lattice thermal conductivity", "of": {"temperature_K": 300}, "method": {"name": "the phonons' Boltzmann equation with three-phonon, four-phonon and isotope scattering but none by electrons, and wave-like tunnelling between branches, on forces from r²SCAN", "program": "The DFT code, phono3py 4.13 and FourPhonon 1.3, with our own scripts for the force constants", "known_error": "In our test on six metals, against the lattice's part in published calculations that have the electrons' scattering, three came within 15% and three were about 2 to 4 times too high, and four carbides and nitrides that we checked for their high values were 4 to 9 times too high."}, "notes": ["The conductivity is a mean over directions, for the perfect lattice as it is at 0 K, whether or not that survives to this temperature.", "The force constants were fitted to the forces in 140 randomly displaced supercells, without the long-range forces of Born charges, which need a gap.", "In r²SCAN the crystal has no gap, or one of under 0.1 eV. Heat that electrons carry, which is most of a good metal's, is left out, and so is their scattering of phonons. In our test, InAs, InSb and black phosphorus, whose calculated gaps are under 0.1 eV, came within 13% of their measured conductivities. Cu, TiC and θ-TaN came within 15% of the lattice's part in published calculations that have that scattering, but W was 4 times as high. Al was about 2 to 3.5 times as high as published even without it.", "The strongest bonds set the cubic forces' share, which says little of a loosely held atom.", "The carriers' medians are weighted by the heat that each mode carries, and that of the free path needn't be the product of the other two. These medians follow whichever modes still carry the heat, so more scattering can raise them.", "Branches are counted from the lowest at each wavevector.", "The phonons' mesh has 1,215 wavevectors, and a listed mode's share of the heat is that of all its equivalent wavevectors together. The modes nearest Γ also stand for the longer waves that the mesh misses, so their shares, and those of the lowest frequencies, depend on the mesh.", "Tunnelling between branches is in the conductivity, and is left out of the shares of the heat and of the medians. Tunnelling isn't calculated again for any figure in grains, with one isotope or without four-phonon scattering.", "The grains' walls are taken to scatter every phonon.", "The heat capacity and the diffusivity too are the vibrations' alone.", "The supercells' electrons are smeared by 0.2 eV, which weakens any anomaly that comes from the Fermi surface.", "Wavevectors q are in the reciprocal axes of the conventional cell."], "caution": "The crystal's structure or ground state is in some doubt; see the notes after the results.", "values": {"conductivity_W_per_m_K": 12, "conductivity_by_axis_W_per_m_K": {"a": 12, "b": 11, "c": 12}, "isotopically_pure_conductivity_W_per_m_K": 12, "conductivity_in_100_nm_grains_W_per_m_K": 7.7, "lattice_thermal_diffusivity_mm2_per_s": 3.8, "isochoric_heat_capacity_MJ_per_m3_K": 3.02, "heat_carriers": {"median_free_path_nm": 33, "median_speed_km_per_s": 3.9, "median_lifetime_ps": 7.5, "percent_of_heat_capacity_that_carries_half_the_heat": 1.2}, "frequency_below_which_heat_is_carried_cm-1": {"50%": 96, "90%": 185}, "percent_of_heat_by_frequency_cm-1": {"0 to 50": 23, "50 to 75": 17, "75 to 100": 14, "100 to 125": 16, "125 to 150": 13, "150 to 175": 6, "175 to 200": 4, "200 to 225": 3, "225 to 250": 2, "over 250": 4}, "percent_of_heat_by_branch": {"1": 29, "2": 21, "3": 30, "4": 4, "5": 3, "6": 2, "7 to 24": 10}, "modes_that_carry_the_most_heat": [{"branch": 3, "at": "q = (0, 1/15, 0)", "equivalent_wavevectors": 2, "frequency_cm-1": 42, "speed_km_per_s": 6.2, "lifetime_ps": 82, "percent_of_heat": 3.5}, {"branch": 3, "at": "q = (0, 0, 1/9)", "equivalent_wavevectors": 2, "frequency_cm-1": 42, "speed_km_per_s": 6.3, "lifetime_ps": 68, "percent_of_heat": 2.9}, {"branch": 3, "at": "q = (1/9, 0, 0)", "equivalent_wavevectors": 2, "frequency_cm-1": 50, "speed_km_per_s": 6.8, "lifetime_ps": 44, "percent_of_heat": 2.5}, {"branch": 3, "at": "q = (1/9, 0, 1/9)", "equivalent_wavevectors": 4, "frequency_cm-1": 71, "speed_km_per_s": 6.9, "lifetime_ps": 20, "percent_of_heat": 1.9}, {"branch": 3, "at": "q = (1/9, 1/15, 1/9)", "equivalent_wavevectors": 8, "frequency_cm-1": 89, "speed_km_per_s": 6.9, "lifetime_ps": 10, "percent_of_heat": 1.7}, {"branch": 1, "at": "q = (1/9, 1/15, 1/9)", "equivalent_wavevectors": 8, "frequency_cm-1": 39, "speed_km_per_s": 3.8, "lifetime_ps": 30, "percent_of_heat": 1.6}, {"branch": 3, "at": "q = (0, 1/15, 1/9)", "equivalent_wavevectors": 4, "frequency_cm-1": 67, "speed_km_per_s": 6.9, "lifetime_ps": 18, "percent_of_heat": 1.6}, {"branch": 3, "at": "q = (1/9, 1/15, 0)", "equivalent_wavevectors": 4, "frequency_cm-1": 75, "speed_km_per_s": 7.2, "lifetime_ps": 14, "percent_of_heat": 1.4}], "heat_capacity_weighted_anharmonic_linewidth_percent_of_frequency": 0.99, "cubic_forces_at_classical_thermal_displacements_percent_of_harmonic": 17, "four_phonon_percent_of_heat_carrying_phonons_scattering": 3, "tunnelling_percent_of_conductivity": 1}, "structure": {"cell": {"a": 5.105, "b": 3.353, "c": 5.559}, "sites": [["Ni", "4c", 0.0079, 0.25, 0.1888], ["Si", "4c", 0.1787, 0.25, 0.584]], "relaxed_in": "r²SCAN", "starting_structure": "a measured one from the Crystallography Open Database"}, "ground_state": {"method": "r²SCAN", "program": "dft", "energy_above_hull_meV_per_atom": 0, "magnetic_order": "none"}, "notes_on_the_results": {"notes": ["The conductivity would be 3% higher without four-phonon scattering, and unchanged in the relaxation-time approximation.", "Our own correction for the longest sound waves, which phono3py's mesh samples poorly, gives 12% of the conductivity.", "A separate calculation of its harmonic spectrum, by frozen waves, found no imaginary mode at its own wavevectors.", "The remaining notes are on the crystal's structure and ground state.", "Learned potentials relaxed some other structures of this formula and put them higher, and DFT didn't calculate them, so one may still be lower."]}, "run_times": {"this_property": ["Drawing of randomly displaced supercells: 2 s on 4 vCPUs (AMD EPYC).", "r²SCAN single point, 144 runs: from 10 s (24 atoms, 48 k-points) to 2.4 min (40 atoms, 98 k-points) on 16 vCPUs, summing to 97 min.", "phono3py and FourPhonon, phonon Boltzmann transport with three-phonon scattering and randomly sampled four-phonon processes, after a fit of force constants to given forces (8 atoms, 1,215 three-phonon q-points): 3.0 min on 16 vCPUs (AMD EPYC).", "Together these used 27 vCPU-hours."]}}